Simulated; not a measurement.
{"formula": "Li2MnV2S6", "space_group": "C2/m", "property": "band gap", "method": {"name": "HSE06, without phonons or spin–orbit coupling", "program": "dft", "known_error": "In our tests on 44 magnetic insulators of 3d metals, HSE06 missed the measured gap, mostly an edge of absorption, by 0.7 eV on average, and was usually too wide."}, "notes": ["The least direct gap is taken within one spin.", "HSE06 can open a false gap in a magnetic chalcogenide, pnictide or intermetallic compound of V, Cr, Fe, Co or Ni that is really a metal, or make a real gap far too wide: in one of our tests three times the measured one.", "Coordinates of k are in the reciprocal axes of the conventional cell.", "The remaining notes are on the crystal's structure and ground state.", "Without a U, r²SCAN can turn an insulating sulfide or selenide with moments into a metal, as r²SCAN did GaV₄S₈ in our tests, though most such metals had no gap in HSE06 either.", "r²SCAN can give a metal moments that are too large, or that the real one lacks, and can choose the wrong order."], "caution": "The crystal's structure or ground state is in some doubt; see the notes after the results.", "values": {"band_gap_eV": 0.05, "gap_type": "indirect", "valence_top_at": "zone-boundary point k = (0, 1, 0)", "conduction_bottom_at": "Γ", "least_direct_gap_eV": 0.23, "least_direct_gap_at": "Γ"}, "structure": {"cell": {"a": 6.066, "b": 10.309, "c": 6.304, "beta": 106.89}, "sites": [["Li", "4g", 0, 0.176, 0], ["Mn", "2c", 0, 0, 0.5], ["V", "4h", 0, 0.3474, 0.5], ["S", "4i", 0.2564, 0, 0.2681], ["S", "8j", 0.2251, 0.1669, 0.7168]], "relaxed_in": "r²SCAN", "starting_structure": "a calculated one from the Alexandria database"}, "ground_state": {"method": "r²SCAN", "program": "dft", "energy_above_hull_meV_per_atom": 14, "band_gap_eV": 0.0, "magnetic_order": "ferromagnetic", "kind_of_order_is_decided_in_this_method": false}, "notes_on_the_results": {"notes": ["Both edges belong to the majority spin.", "The remaining notes are on the crystal's structure and ground state.", "The magnetic order is undecided, since the lowest states are too close to rank with confidence."]}, "run_times": {"this_property": ["HSE06 single point with band energies, 4 runs (11 atoms, 84 k-points, spin-polarised): from 49 s to 2.9 min (both of those: bands at 9 k-points) on 16 vCPUs (Intel Xeon), summing to 6.5 min.", "PBEsol+U single point, 6 runs (11 atoms, 18 k-points, spin-polarised): 9 to 25 s each on 4 vCPUs (Intel Xeon), summing to 93 s.", "PBEsol+U search for the lowest filling of the orbitals (11 atoms, 18 k-points, spin-polarised, light settings): 2.6 min on 4 vCPUs (Intel Xeon).", "Together these used 2.0 vCPU-hours."]}}